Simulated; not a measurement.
{"subject": "Segregation of Si in place of Al to the Σ3 (111)[1-10] symmetric tilt boundary of IrAl (CsCl type)", "series": ["Guests in place of Al at the Σ3 (111)[1-10] symmetric tilt boundary of IrAl (CsCl type), in which the guest changes", "Si in place of Al at the grain boundaries of IrAl (CsCl type), in which the boundary changes"], "method": "Plane-wave PAW r²SCAN, at a cutoff of 570 eV, with no spin–orbit coupling, zero-point energy or entropy. The periodic cell has 128 sites and one guest for every 0.62 nm² of the boundary, 8.5 Å from its images. Its size is fixed, and its second boundary, whose atoms are held, is 14.5 Å away. The learned potential PET-MAD proposed forms at the boundary from 20 starts. r²SCAN relaxed 2 of those forms, mostly the likeliest to be lowest. The perfect crystal, in a cell of 128 sites, was searched likewise. Throughout, the perfect crystal included, the guest replaces one Al atom. It may prefer another sort of site, which isn't compared here. A guest beside a vacancy wasn't tried, and a large one may lie lower there. Relaxations ran to 0.015 eV/Å, looser than the program's default, on 6 k-points with a Gaussian smearing of 0.25 eV. Each energy is a single point on 32 k-points, at a smearing of 0.15 eV, with a search for lower electronic states, extrapolated to no smearing. In those the program solves a few k-points and interpolates to the rest, which isn't its default, and the search's trials take a coarser mesh. The other cells' meshes are about as dense. The other methods are such single points on r²SCAN's lowest structures, scaled to their own volume of IrAl: PBEsol (330 eV, lengths × 0.9984) and RPBE (330 eV, lengths × 1.0128). Neighbours are an element's atoms up to 1.25 times as far as its nearest. A segregation energy is a form's energy less that of the guest's lowest form in the perfect crystal, so a negative one means that the boundary binds it. Whether the guest would dissolve or precipitate isn't tested.", "known_errors": "In our tests on 6 cases in conducting compounds, twice the area moved the lowest segregation energy by 0.03 eV on average (3% of the mean size, and at most 0.05 eV), and the change in the work of separation by 0.02 eV on average (2% of the mean size, and at most 0.03 eV). Harder searches on other potentials found a form over 0.05 eV lower, in the bulk or at the boundary, in 1 of 20 random cases, and on the faces in 1 of 20. The wider cells were of NiAl, RuAl and TiN, the searches were in those, ZrN and TaN, and neither had a silicide or an antisite. Perfect IrAl is barely stable against vacancies, and in r²SCAN slightly unstable. ", "lab_check": "Too few measurements could be compared to pass or fail our segregation energies in conducting compounds. Against the only one, a loosely measured free energy in NiAl, r²SCAN bound the guest too strongly, by 438% of the measured size.", "clean_boundary": {"method": "r²SCAN", "crystal": "CsCl type", "sigma": 3, "disorientation_deg": 60.0, "energy_J_m2": 1.556, "excess_volume_A": 0.63, "work_of_separation_J_m2": 3.53, "roomiest_hole_radius_A": 2.11, "roomiest_hole_radius_in_the_bulk_A": 1.67, "repeat_in_coincidence_cells": 1, "found_by": "A search of 949 trials on interatomic potentials, ranked by the learned PET-MAD, varied the grains' slide, the boundary's number of atoms and its repeat, at the crystal's composition. r²SCAN relaxed the lowest candidates, and this is the lowest of those that ended soundly, or the simplest that ties with it."}, "in_the_perfect_crystal": [{"form": "in place of Al", "r²SCAN": {"site_without_the_guest": {"neighbours": "8 Ir at a mean 2.59 Å and 6 Al at a mean 2.99 Å", "Voronoi_volume_A3": 13.4}, "guest_to_neighbours_A": {"Ir": [2.55, 2.55, 2.55, 2.55, 2.55, 2.55, 2.55, 2.55], "Al": [3.02, 3.02, 3.02, 3.02, 3.02, 3.02]}, "guest_Voronoi_volume_A3": 13.0, "largest_move_of_the_host_A": 0.05, "guest_Bader_charge_e": 1.26}}], "at_the_boundary": [{"form": "in place of Al, 2.0 Å from the plane (the tightest site)", "such_places_per_nm2": 12.88, "r²SCAN": {"site_without_the_guest": {"neighbours": "7 Ir at a mean 2.61 Å and 6 Al at a mean 3.09 Å", "Voronoi_volume_A3": 15.2}, "guest_to_neighbours_A": {"Ir": [2.43, 2.43, 2.43, 2.62, 2.62, 2.62, 2.64], "Al": [3.05, 3.05, 3.05, 3.19, 3.19, 3.2]}, "guest_Voronoi_volume_A3": 14.5, "largest_move_of_the_host_A": 0.12, "guest_Bader_charge_e": 1.34, "segregation_energy_eV": -1.06}}, {"form": "in place of Al, on the plane (the roomiest site)", "such_places_per_nm2": 6.44, "r²SCAN": {"site_without_the_guest": {"neighbours": "8 Ir at a mean 2.81 Å and 6 Al at a mean 3.13 Å", "Voronoi_volume_A3": 17.4}, "guest_to_neighbours_A": {"Ir": [2.7, 2.7, 2.71, 2.71, 2.72, 2.73, 3.0, 3.02], "Al": [3.14, 3.15, 3.15, 3.16, 3.17, 3.17]}, "guest_Voronoi_volume_A3": 17.2, "largest_move_of_the_host_A": 0.07, "guest_Bader_charge_e": 0.6, "segregation_energy_eV": -0.29}}], "lowest_form": {"segregation_energy_eV": {"r²SCAN": -1.06, "PBEsol": -0.97, "RPBE": -0.94}, "agreement": "The methods agree on the sign. In r²SCAN, PBEsol and RPBE the boundary binds the guest. They span 0.12 eV, or 11% of the largest."}, "cohesion": {"method": "The cell is parted at the weakest cut that was found for the clean boundary (others may be as weak) by 13 Å of vacuum, with a dipole correction, and relaxed. The change in the work of separation is the guest's energy on the faces less that in its lowest form at the boundary (Rice and Wang's measure), so a positive one strengthens it and a negative one embrittles it. This is ideal brittle parting, with no plasticity, and it matters only as far as the guest gathers there. r²SCAN relaxed 3 of the potential's forms on the faces.", "lab_check": "Too few measurements could be compared to pass or fail our changes to cohesion in conducting compounds. r²SCAN had the right sign for 0 of 2 guests that mechanical tests find to strengthen NiAl's boundaries, or for 2 of 2 with the guest left where the cut finds it. No other compound was checked.", "doubts": ["Some of these results are doubtful; see the notes after them."], "with_the_guest_in_its_lowest_form_on_or_just_under_either_face": {"form": "in place of Al, 0.6 Å beneath the outermost plane of a face that ends in Ir, though open to the vacuum", "r²SCAN": {"site_without_the_guest": {"neighbours": "7 Ir at a mean 2.59 Å and 3 Al at a mean 3.04 Å"}, "guest_to_neighbours_A": {"Ir": [2.38, 2.38, 2.38, 2.61, 2.62, 2.63, 2.63], "Al": [3.05, 3.05, 3.05]}, "largest_move_of_the_host_A": 0.14, "guest_Bader_charge_e": 1.43, "change_in_work_function_eV": 0.03, "segregation_energy_eV": -1.71}, "change_in_work_of_separation_eV_per_guest": {"r²SCAN": -0.65, "PBEsol": -0.62, "RPBE": -0.6}, "at_this_coverage": {"r²SCAN": {"J_m2": -0.17, "percent_of_the_clean_work": -4.8}}, "agreement": "The methods agree on the sign. In r²SCAN, PBEsol and RPBE it lowers the work of separation of the boundary. They span 0.05 eV, or 8% of the largest."}, "with_the_guest_left_where_that_cut_finds_it": "the same form", "notes_on_the_results": {"doubts": ["So its faces are metastable, and the value of a guest that disturbs them is unsure by up to about 0.3 eV."]}}, "structure": {"about": "The lowest form at the boundary, relaxed in r²SCAN, in Å, from the guest outwards. The boundary is normal to z.", "cell": [[8.467, 0.0, 0.0], [4.234, 7.333, 0.0], [0.0, 0.0, 28.918]], "atoms": "Si 0.00 0.00 0.00; Ir -2.02 -1.16 0.68; Ir 2.02 -1.16 0.68; Ir 0.00 2.33 0.68; Ir -2.10 1.21 -0.98; Ir 0.00 -2.43 -0.98; Ir 2.10 1.21 -0.98; Ir 0.00 0.00 -2.64; Al -2.14 -1.23 -1.80; Al 0.00 2.47 -1.80; Al 2.14 -1.23 -1.80; Al -2.12 1.23 2.04; Al 0.01 -2.45 2.04; Al 2.13 1.23 2.04; Al 0.00 0.00 3.95; Ir -2.13 -1.23 3.28; Ir 0.00 2.46 3.28; Ir 2.13 -1.23 3.28; Al -4.23 0.00 0.06; Al -2.12 -3.67 0.06; Al 2.12 1.22 -3.49; Al -2.12 1.22 -3.49; Al 0.00 -2.44 -3.49; Ir 4.23 2.44 0.70; Ir -4.23 -2.44 -0.91; Ir -4.23 0.00 -2.65; Ir -2.12 -3.67 -2.65; Ir 0.00 2.44 -4.38; Ir 2.11 -1.22 -4.38; Ir -2.12 -1.22 -4.38; Al 4.23 2.44 -1.78; Al 0.00 0.00 -5.23; Al -4.23 -2.44 2.01; Ir -2.11 1.22 4.96; Ir 0.00 -2.44 4.96; Ir 2.12 1.22 4.96; Al -4.23 -0.01 3.96; Al -2.12 -3.67 3.96; Ir 4.24 2.44 3.30; Al -4.23 -2.44 -3.48; Al -2.11 -1.22 5.78; Al 0.00 2.44 5.78; Al 2.12 -1.22 5.78; Ir 2.12 1.22 -6.08; Ir -2.12 1.22 -6.08; Ir 0.00 -2.45 -6.08; Ir 4.23 2.44 -4.37; Ir 0.00 0.00 6.66; Al 2.12 3.67 -5.23; Al 4.23 0.00 -5.23; Ir -4.23 -2.44 4.98; Al -6.35 -3.67 0.06; Al 0.00 2.44 -6.97; Al 2.12 -1.22 -6.97; Al -2.12 -1.22 -6.97; Al 4.24 2.44 5.79; Ir -6.35 -3.67 -2.65; Ir 0.00 0.00 -7.80; Ir -4.23 -2.45 -6.08; Al -2.11 1.22 7.49; Al 2.12 1.22 7.49; Al 0.00 -2.45 7.49; Ir -2.12 3.66 6.66; Ir -4.23 0.00 6.66; Ir 2.12 3.66 6.66; Al -6.34 -3.67 3.96; Al 4.23 2.44 -6.97; Ir 0.00 2.44 8.38; Ir -2.12 -1.22 8.37; Ir 2.12 -1.22 8.38; Ir 2.11 3.66 -7.80; Ir 4.23 0.00 -7.80; Al -4.23 -2.45 7.49; Al 6.35 3.67 -5.23; Al 2.11 1.22 -8.68; Al -2.12 1.22 -8.68; Al 0.00 -2.45 -8.68; Al 0.00 0.00 9.23; Ir 4.23 2.44 8.38; Ir 0.00 2.44 -9.49; Ir 2.11 -1.23 -9.49; Ir -2.12 -1.23 -9.49; Al -4.24 -2.45 -8.67; Al -2.12 3.66 9.23; Al 2.12 3.66 9.23; Al -4.23 0.00 9.23; Ir -2.12 1.22 10.08; Ir 2.12 1.22 10.08; Ir 0.00 -2.45 10.08; Al 0.00 0.00 -10.50; Ir 4.23 2.44 -9.49; Ir 6.35 3.66 -7.80; Ir -4.23 -2.45 10.08; Al 0.00 2.44 10.97; Al 2.12 -1.22 10.97; Al -2.12 -1.23 10.97; Al 2.11 3.66 -10.50; Al 4.23 0.00 -10.50; Ir 2.11 1.22 -11.17; Ir -2.12 1.22 -11.17; Ir 0.00 -2.45 -11.17; Ir 0.00 0.00 11.80; Al 4.23 2.44 10.97; Ir -4.24 -2.45 -11.17; Ir 2.12 3.66 11.80; Ir -2.12 3.66 11.80; Ir -4.23 0.00 11.80; Al 0.00 2.44 -12.46; Al 2.11 -1.23 -12.46; Al -2.12 -1.23 -12.46; Al 6.35 3.66 -10.50; Al 2.12 1.22 12.67; Al -2.12 1.22 12.67; Al 0.00 -2.45 12.67; Al 4.23 2.44 -12.46; Al -4.23 -2.45 12.67; Ir 0.00 2.44 13.49; Ir 2.11 -1.23 13.49; Ir -2.12 -1.23 13.49; Ir 2.11 1.22 -13.75; Ir -2.12 1.22 -13.75; Ir 0.00 -2.45 -13.75; Ir 4.23 2.44 13.49; Al 0.00 0.00 -14.42; Ir -4.24 -2.45 -13.75; Al 2.11 3.66 -14.42; Al 4.23 0.00 -14.42; Al 6.35 3.66 -14.42"}, "run_times": ["relaxations with the learned potential PET-MAD, which propose the guest's sites, 3 runs (128 atoms): 30 to 97 s each on 16 vCPUs (AMD EPYC, Intel Xeon).", "r²SCAN relaxation, 6 runs (128 atoms): 139 to 337 s each on 8 vCPUs (AMD EPYC, Intel Xeon).", "r²SCAN single point, with a search for lower electronic states, in the DFT code, 3 runs (128 atoms): 34 to 38 s each on one H200.", "r²SCAN single point, with a search for lower electronic states, in the DFT code, 3 runs (128 atoms): 413 to 974 s each on 16 vCPUs (AMD EPYC, Intel Xeon).", "PBEsol stresses of the perfect crystal, for its lattice, in the DFT code (2 atoms): 8 s on 16 vCPUs (AMD EPYC).", "PBEsol single point, with a search for lower electronic states, in the DFT code (128 atoms): 123 s on 16 vCPUs (AMD EPYC).", "PBEsol single point, with a search for lower electronic states, in the DFT code, 4 runs (128 atoms): 16 to 28 s each on one H200.", "RPBE stresses of the perfect crystal, for its lattice, in the DFT code (2 atoms): 8 s on 16 vCPUs (AMD EPYC).", "RPBE single point, with a search for lower electronic states, in the DFT code (128 atoms): 101 s on 16 vCPUs (AMD EPYC).", "RPBE single point, with a search for lower electronic states, in the DFT code, 4 runs (128 atoms): 16 to 29 s each on one H200.", "PBEsol single point, with a search for lower electronic states, in the DFT code (128 atoms): 19 s on one H100.", "RPBE single point, with a search for lower electronic states, in the DFT code (128 atoms): 17 s on one H100.", "r²SCAN relaxation (128 atoms): 13 s on one H100.", "r²SCAN relaxation, 3 runs (128 atoms): 296 to 357 s each on 16 vCPUs (AMD EPYC).", "r²SCAN relaxation (128 atoms): 14 s on one H200.", "r²SCAN single point, with a search for lower electronic states, in the DFT code (128 atoms): 57 s on one H100."]}